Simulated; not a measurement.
{"material": "amorphous Al₆₂Si₂₀B₁₈ oxide", "family": "silicate glasses and oxynitrides", "design": {"base": "Al", "second": "B", "second_percent": 18, "third": "Si", "third_percent": 20, "fourth": null, "fourth_percent": 0, "nitrogen": 0}, "nominal_atomic_percent": {"Al": 23.85, "B": 6.92, "O": 61.54, "Si": 7.69}, "method": "The learned potential PET-MAD-S 1.6 cooled 6 melts of about 101 atoms (starting temperature 3300 to 4400 K) at 90 to 120 K/ps, with its pressure corrected to DFT's, to 45% of their starting temperature, and then to 300 K in a few ps. r²SCAN+rVV10 then relaxed each glass's atoms and volume at 0 K. Springs kept the hot anions from pairing. So fast a quench leaves more disorder than a real glass has, and the composition may really crystallise or unmix. VASP then calculated the cells in r²SCAN+rVV10 at one k-point, without spin. A cell counts as relaxed if no force is over 0.15 eV/Å. A learned potential proposes how the ions follow a strain or a field, and directions in which it slides are pinned. That can leave one cell's modulus a fifth too high. The moduli are Voigt's averages, an upper bound. Neighbours are counted within 1.32 times the cation's usual distance to its three nearest anions, and their means are over the cations. The mean bond length averages each kind of bond's median. The formation energy is from the elements' crystals and molecules, whose runs had their own cutoff and k-meshes, with no correction. The electrons' responses are plain r²SCAN's. The spectrum is of independent electrons on a finer mesh, with the empty bands raised by HSE06's shift. Tauc's line is fitted where α is 30,000 to 200,000 per cm, and no gap is given where it ends well below the cells' lowest transitions. The index is at 633 nm, from ε∞ in a finite field, with that spectrum's dispersion.", "check_against_measurements": {"summary": "Against measurements on dense films and bulk glasses of oxides and oxynitrides, this method's mean error, and its root-mean-square error in a change, were: density 1% low and 5% (45 cases); Young's modulus 18% low and 21% (29 cases); index 1% high and 3% (34 cases); dielectric constant κ 3% low and 37% (76 cases); Tauc gap 13% low and 23% (31 cases, and 1 with no value). Over amorphous materials of all sorts, they were 1% high and 2% for 50 bond lengths, and 1% high and 13% for 53 coordination numbers. No formation energy or thermal conductivity was compared.", "properties": {"density": {"bar": "met", "least_change_taken_as_resolved": "12%"}, "Young's modulus": {"bar": "missed, with an error in a change of 21% (23% among films), against a bar of 11% and 64% for predicting no change", "least_change_taken_as_resolved": "26%"}, "refractive index": {"bar": "missed, with an error in a change of 4.1% among films, against a bar of 3.5% and 19% for predicting no change", "least_change_taken_as_resolved": "7%"}, "dielectric constant κ": {"bar": "missed, with an error in a change of 37% (45% among films), against a bar of 15% and 90% for predicting no change", "least_change_taken_as_resolved": "57%"}, "Tauc gap": {"bar": "missed, with an error in a change of 23%, against a bar of 9% and 39% for predicting no change", "least_change_taken_as_resolved": "26%"}, "mean bond length": {"bar": "missed, with an error in a change of 2.7% among films, against a bar of 2% and 22% for predicting no change", "least_change_taken_as_resolved": "4%"}, "mean coordination number": {"bar": "missed, with an error in a change of 13% (15% among films), against a bar of 10% and 69% for predicting no change", "least_change_taken_as_resolved": "17%"}}}, "density_g_per_cm3": {"mean": 2.678, "standard_error": 0.065, "cells": 6}, "youngs_modulus_gpa": {"mean": 100.467, "standard_error": 10.89, "cells": 6}, "refractive_index": {"mean": 1.574, "standard_error": 0.005, "cells": 4}, "static_dielectric_constant": {"mean": 5.774, "standard_error": 0.12, "cells": 4}, "tauc_gap_ev": {"mean": 6.144, "standard_error": 0.11, "cells": 4}, "mean_coordination": {"mean": 4.112, "standard_error": 0.05, "cells": 6}, "mean_bond_length_angstrom": {"mean": 1.709, "standard_error": 0.005, "cells": 6}, "formation_energy_ev_per_atom": {"mean": -3.007, "standard_error": 0.007, "cells": 6}, "reuss_lower_bound_on_youngs_modulus_gpa": 92.364, "neighbours": {"Al": {"O": {"number": 4.438, "median_distance_angstrom": 1.802}}, "B": {"O": {"number": 3.095, "median_distance_angstrom": 1.379}}, "O": {"Al": {"number": 1.713, "median_distance_angstrom": 1.802}, "B": {"number": 0.349, "median_distance_angstrom": 1.379}, "Si": {"number": 0.507, "median_distance_angstrom": 1.624}}, "Si": {"O": {"number": 4.021, "median_distance_angstrom": 1.624}}}, "spectrum": {"note": "Near and below the gap it includes the defect states that so fast a quench leaves.", "photon_energy_ev": [5.1, 5.6, 6.1, 6.6, 7.1, 7.6, 8.1, 8.6, 9.1], "epsilon_2": [0.0, 0.002, 0.018, 0.061, 0.151, 0.295, 0.462, 0.671, 0.937]}, "notes_on_the_results": {"remarks": ["HSE06's highest filled and lowest empty levels at Γ, which may be a defect's, lie 5.68, 5.88, 5.51, 5.64 eV apart in the cells. It puts the six levels on each side of the gap 1.16 eV further apart, on average, than r²SCAN does.", "Tauc's line is fitted to the cells' mean r²SCAN spectrum of independent electrons, raised by that much, where α is 30,000 to 200,000 cm⁻¹. α first reaches 10,000 cm⁻¹ at 6.55 eV and 100,000 cm⁻¹ at 8.10 eV.", "The cells' own indices are 1.560, 1.577, 1.573, 1.585, and those cells' mean density is 2.620 g/cm³."]}, "run_times": ["melt and quench on the learned potential PET-MAD-S 1.6 (with VASP's single points, to correct its pressure), 6 runs (96 to 104 atoms): 4,361 to 8,158 s each on 4 vCPUs (AMD EPYC, Intel Xeon).", "r²SCAN+rVV10 relaxation in VASP, 6 runs (96 to 104 atoms): 251 to 376 s each on 16 vCPUs (AMD EPYC, Intel Xeon).", "r²SCAN response to a field in VASP, 4 runs (96 to 104 atoms): 548 to 1,813 s each on 16 vCPUs (AMD EPYC, Intel Xeon).", "r²SCAN response to a field in VASP (again, by damped steps, as the Born charges had missed their sum rule) (104 atoms): 2,202 s on 16 vCPUs (AMD EPYC).", "r²SCAN+rVV10 force constants in VASP, 4 runs (96 to 104 atoms): 328 to 781 s each on 16 vCPUs (AMD EPYC).", "r²SCAN+rVV10 elastic constants in VASP, 6 runs (96 to 104 atoms): 564 to 1,057 s each on 16 vCPUs (AMD EPYC, Intel Xeon).", "HSE06 levels in VASP, 4 runs (96 to 104 atoms): 69 to 129 s each on 16 vCPUs (AMD EPYC, Intel Xeon).", "r²SCAN optical spectrum in VASP, 4 runs (96 to 104 atoms): 434 to 517 s each on 16 vCPUs (AMD EPYC)."]}